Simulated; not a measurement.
{"formula": "Na5V3F14", "space_group": "Cccm", "property": "band gap and magnetic moments under pressure", "method": {"name": "r²SCAN+U (U = 1 eV on V), from cells of slightly less and more volume with the shape and atoms relaxed, at 0 K", "program": "dft", "known_error": "In our tests of r²SCAN on nine mostly stiff crystals without moments, the gap's dE/d ln V was on average 1.0 eV from the measured one and its dE/dP 7 meV per GPa, though a soft crystal's error per GPa can be many times that, and those tests say nothing of a magnet's slopes."}, "notes": ["The remaining notes are on the crystal's structure and ground state.", "The crystal's structure is within 0.1 Å of space group P4/mnc.", "In our tests on five chlorides and bromides, the gap in r²SCAN with a U was up to 1.5 eV too narrow. We have tested no fluoride, whose gap may be several eV too narrow.", "r²SCAN+U can choose the wrong magnetic order, or give one to a crystal that really has none.", "With a U, an order of the d orbitals can distort a crystal far more than it really does."], "caution": "Some of these results are doubtful; see the notes after them.", "values": {"gap_slope_with_pressure_meV_per_GPa": -5.2, "gap_slope_with_log_volume_eV": 0.24, "least_direct_gap_slope_with_log_volume_eV": 0.24, "log_moment_slope_with_log_volume": 0.02, "hydrostatic_bulk_modulus_GPa": 46.9}, "structure": {"cell": {"a": 10.284, "b": 10.331, "c": 10.342}, "sites": [["Na", "4e", 0.25, 0.25, 0], ["Na", "8g", 0.2199, 0, 0.25], ["Na", "8h", 0, 0.2786, 0.25], ["V", "4c", 0, 0, 0], ["V", "4d", 0, 0.5, 0], ["V", "4f", 0.25, 0.75, 0], ["F", "8k", 0.25, 0.25, 0.3156], ["F", "8l", 0.0789, 0.6767, 0], ["F", "8l", 0.1778, 0.9256, 0], ["F", "16m", 0.0711, 0.1141, 0.1282], ["F", "16m", 0.1125, 0.4274, 0.1283]], "relaxed_in": "r²SCAN+U (U = 1 eV on V)", "starting_structure": "a calculated one from the Materials Cloud three-dimensional crystals database, as copied in the data set Massive Atomic Diversity"}, "ground_state": {"method": "r²SCAN+U", "program": "dft", "energy_above_hull_meV_per_atom": 10, "band_gap_eV": 1.8, "magnetic_order": "antiferromagnetic", "kind_of_order_is_decided_in_this_method": false}, "notes_on_the_results": {"notes": ["With 2% less and more volume (steps of 0.02 in ln V), and the shape and atoms relaxed, in the same magnetic order, the pressure changes by +0.99 and −0.89 GPa, which is a bulk modulus of 46.9 GPa. Each 1% of volume changes a by 0.34%, b by 0.32% and c by 0.34%.", "The r²SCAN+U gap changes by −5 meV when squeezed and by +4 meV when stretched, so dE/d ln V is 0.24 eV and dE/dP is −5.2 meV per GPa.", "The gap stays direct, so the least direct gap has nearly the same slope.", "The integral of the spin density's size, which is 0.28 μB per atom, changes by −0.04% when squeezed and by +0.04% when stretched, so d ln m/d ln V is 0.02.", "A small strain leads to a lower energy, so the structure may be unstable, and these results are for it with its symmetry kept.", "A slope of under 1 eV in the volume is within the method's error, so even its sign is unsure.", "The remaining notes are on the crystal's structure and ground state.", "The crystal's relaxation began in space group P4/mnc with 44 atoms in the primitive cell, and didn't keep that symmetry.", "The magnetic order is undecided, since the lowest states are too close to rank with confidence."]}, "run_times": {"this_property": ["r²SCAN+U relaxation in a fixed cell, 6 runs (44 atoms, 72 k-points, spin-polarised): from 88 s (2 steps) to 4.2 min (5 steps) on 16 vCPUs (AMD EPYC), summing to 16 min.", "r²SCAN+U single point with band energies, 3 runs (44 atoms, 72 k-points, bands at 17 k-points, spin-polarised): 60 to 66 s each on 16 vCPUs (AMD EPYC), summing to 3.1 min.", "Together these used 5.1 vCPU-hours."]}}